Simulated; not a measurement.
{"formula": "K3MnH5", "space_group": "I4/mcm", "property": "phonon spectrum", "method": {"name": "harmonic phonons by finite displacements in r²SCAN", "program": "The DFT code for the forces and phonopy 4.13 for the interpolation, with our own scripts for the force constants and sums", "known_error": "In our tests of r²SCAN on magnetic insulators, mostly with a U, the highest optical frequency at Γ, without any longitudinal shift, was typically 1% from the measured one and at worst 35% (17 crystals), and the entropy, which lacks the spins' part, up to 22% too low (4)."}, "notes": ["The force constants are from frozen waves at 4 distinct wavevectors, on a superlattice that is at least 15 Å across.", "The LO–TO splitting is from Born charges and ε∞ found by perturbation theory with PBEsol+U, on the crystal as relaxed in PBEsol+U, with a U of 3.9 eV on Mn, so the longitudinal modes and the highest frequency are less sure than the rest.", "The optical frequencies at Γ are without the shift of the longitudinal modes.", "The sums over the modes are given whether or not the crystal survives to each temperature, and leave out anharmonicity, thermal expansion and the spins' part.", "An instability between the calculated wavevectors could be missed, as could a weak one to a uniform strain.", "The Debye temperature is that of a Debye spectrum with the same mean frequency, and can lie far from the usual one, which rests on the sound waves.", "The dispersion's lines are in the reciprocal axes of the conventional cell, and run from Γ up to the wave that doubles the primitive cell. A point with * is interpolated, which is least sure for the lowest branches, and can make a real mode imaginary. At ζ = 0 the longitudinal modes have their shift for that direction.", "Wavevectors q are in the reciprocal axes of the conventional cell.", "The remaining notes are on the crystal's structure and ground state.", "r²SCAN can choose the wrong magnetic order, or give one to a crystal that really has none."], "caution": "The crystal's structure or ground state is in some doubt; see the notes after the results.", "structure": {"cell": {"a": 7.532, "c": 11.615}, "sites": [["K", "4a", 0, 0, 0.25], ["K", "8h", 0.182, 0.682, 0], ["Mn", "4b", 0, 0.5, 0.25], ["H", "4c", 0, 0, 0], ["H", "16l", 0.1297, 0.6297, 0.3434]], "relaxed_in": "r²SCAN", "starting_structure": "a calculated one from the Materials Project"}, "values": {"has_imaginary_modes": false, "highest_frequency_cm-1": 1457, "optical_frequencies_at_gamma_cm-1": [63, 63, 74, 74, 77, 79, 79, 93, 105, 106, 107, 107, 108, 108, 127, 129, 129, 133, 133, 147, 157, 217, 217, 240, 292, 308, 308, 440, 458, 458, 470, 510, 512, 513, 513, 542, 588, 634, 642, 642, 644, 698, 698, 1395, 1395, 1399, 1402, 1403, 1403, 1422, 1434], "highest_longitudinal_frequency_at_gamma_cm-1": 1452, "frequencies_at_zone_boundary_cm-1": {"q = (1/2, 0, 1/2)": [54, 54, 60, 60, 78, 78, 82, 82, 92, 92, 95, 95, 103, 103, 108, 108, 116, 116, 118, 118, 137, 137, 144, 144, 246, 246, 259, 259, 283, 283, 453, 453, 487, 487, 500, 500, 545, 545, 585, 585, 618, 618, 676, 676, 699, 699, 1391, 1391, 1402, 1402, 1423, 1423, 1437, 1437], "q = (1/2, 1/2, 0)": [56, 61, 66, 69, 74, 75, 77, 85, 87, 88, 93, 94, 104, 105, 106, 114, 116, 123, 125, 129, 130, 141, 141, 142, 164, 227, 229, 253, 305, 354, 431, 464, 480, 491, 506, 517, 527, 537, 576, 587, 600, 632, 645, 652, 710, 745, 1386, 1391, 1397, 1408, 1408, 1428, 1430, 1446], "q = (0, 0, 1)": [59, 62, 62, 68, 68, 76, 76, 93, 93, 94, 97, 97, 99, 99, 106, 107, 107, 116, 128, 129, 129, 133, 138, 144, 180, 183, 183, 251, 322, 322, 473, 473, 499, 499, 507, 530, 549, 566, 570, 576, 579, 639, 639, 680, 706, 706, 1386, 1386, 1389, 1416, 1416, 1423, 1444, 1457]}, "dispersion_cm-1": {"(ζ, 0, 0)": {"ζ = 0": [0, 0, 0, 63, 63, 74, 74, 77, 79, 85, 93, 105, 106, 107, 107, 108, 115, 127, 129, 129, 133, 144, 147, 157, 217, 218, 240, 292, 308, 308, 440, 458, 470, 510, 512, 513, 513, 542, 552, 588, 634, 642, 644, 697, 698, 717, 1395, 1395, 1399, 1402, 1403, 1422, 1434, 1443], "ζ = 1/2*": [49, 56, 63, 69, 73, 77, 81, 85, 86, 86, 90, 100, 102, 106, 108, 112, 113, 121, 123, 124, 126, 137, 142, 147, 225, 255, 255, 259, 281, 295, 447, 455, 484, 485, 501, 526, 535, 560, 565, 574, 602, 645, 671, 678, 685, 715, 1387, 1392, 1396, 1408, 1420, 1427, 1431, 1442], "ζ = 1": [59, 62, 62, 68, 68, 76, 76, 93, 93, 94, 97, 97, 99, 99, 106, 107, 107, 116, 128, 129, 129, 133, 138, 144, 180, 183, 183, 251, 322, 322, 473, 473, 499, 499, 507, 530, 549, 566, 570, 576, 579, 639, 639, 680, 706, 706, 1386, 1386, 1389, 1416, 1416, 1423, 1444, 1457]}, "(ζ, ζ, 0)": {"ζ = 0": [0, 0, 0, 63, 63, 74, 74, 77, 79, 85, 93, 105, 106, 107, 107, 108, 115, 127, 129, 129, 133, 144, 147, 157, 217, 218, 240, 292, 308, 308, 440, 458, 470, 510, 512, 513, 513, 542, 552, 588, 634, 642, 644, 697, 698, 717, 1395, 1395, 1399, 1402, 1403, 1422, 1434, 1443], "ζ = 1/4*": [35, 43, 59, 61, 66, 73, 78, 81, 83, 88, 96, 101, 102, 105, 107, 111, 117, 123, 126, 126, 135, 136, 142, 152, 220, 247, 247, 266, 290, 306, 450, 452, 467, 501, 506, 515, 521, 548, 568, 582, 617, 638, 647, 673, 703, 731, 1389, 1396, 1397, 1406, 1406, 1423, 1433, 1446], "ζ = 1/2": [56, 61, 66, 69, 74, 75, 77, 85, 87, 88, 93, 94, 104, 105, 106, 114, 116, 123, 125, 129, 130, 141, 141, 142, 164, 227, 229, 253, 305, 354, 431, 464, 480, 491, 506, 517, 527, 537, 576, 587, 600, 632, 645, 652, 710, 745, 1386, 1391, 1397, 1408, 1408, 1428, 1430, 1446]}, "(0, 0, ζ)": {"ζ = 0": [0, 0, 0, 63, 63, 74, 74, 77, 79, 79, 93, 105, 106, 107, 108, 108, 112, 127, 129, 129, 133, 133, 157, 162, 217, 217, 240, 292, 308, 308, 440, 458, 458, 510, 511, 513, 513, 542, 588, 634, 642, 642, 644, 645, 698, 698, 1395, 1395, 1402, 1403, 1403, 1422, 1434, 1452], "ζ = 1/2*": [39, 39, 60, 69, 69, 76, 77, 77, 81, 81, 93, 95, 99, 105, 105, 119, 121, 121, 121, 125, 132, 132, 151, 154, 198, 198, 238, 245, 318, 318, 463, 463, 478, 507, 507, 509, 534, 543, 583, 610, 615, 641, 641, 667, 702, 702, 1390, 1390, 1395, 1410, 1410, 1422, 1440, 1455], "ζ = 1": [59, 62, 62, 68, 68, 76, 76, 93, 93, 94, 97, 97, 99, 99, 106, 107, 107, 116, 128, 129, 129, 133, 138, 144, 180, 183, 183, 251, 322, 322, 473, 473, 499, 499, 507, 530, 549, 566, 570, 576, 579, 639, 639, 680, 706, 706, 1386, 1386, 1389, 1416, 1416, 1423, 1444, 1457]}}, "density_of_states": {"bin_width_cm-1": 100, "percent_of_modes": [23, 23, 8, 2, 7, 12, 8, 3, 0, 0, 0, 0, 0, 5, 10]}, "mean_frequency_cm-1": 451, "mean_frequency_by_element_cm-1": {"K": 101, "Mn": 133, "H": 724}, "debye_temperature_of_the_mean_frequency_K": 865, "widest_gap_cm-1": 641, "branch_groups": [{"branches": 30, "range_cm-1": [0, 354], "kinetic_energy_percent": {"K": 60, "H": 21, "Mn": 19}}, {"branches": 16, "range_cm-1": [431, 745], "kinetic_energy_percent": {"H": 99}}, {"branches": 8, "range_cm-1": [1386, 1457], "kinetic_energy_percent": {"H": 99}}], "zero_point_energy_meV_per_atom": 83.9, "vibrational_free_energy_meV_per_atom": {"50 K": 83, "100 K": 80, "200 K": 66, "298 K": 44, "600 K": -55, "1000 K": -238}, "vibrational_entropy_J_per_K_mol_atoms": {"50 K": 3.2, "100 K": 9.0, "200 K": 17.8, "298 K": 24.3, "600 K": 38.1, "1000 K": 49.6}, "isochoric_heat_capacity_J_per_K_mol_atoms": {"50 K": 6.1, "100 K": 10.5, "200 K": 14.9, "298 K": 17.6, "600 K": 21.6, "1000 K": 23.4}, "isochoric_specific_heat_at_298_K_J_per_g_K": 0.892, "mean_on_site_force_constant_N_per_m": {"K": 27, "Mn": 160, "H": 42}, "rms_displacement_along_one_axis_at_298_K_Å": {"K": 0.164, "Mn": 0.139, "H": 0.254}, "rms_displacement_along_one_axis_at_0_K_Å": {"K": 0.069, "Mn": 0.058, "H": 0.187}, "rms_displacement_by_axis_at_298_K_Å": {"K": {"c": 0.162, "perpendicular to c": 0.166}, "Mn": {"c": 0.122, "perpendicular to c": 0.147}, "H": {"c": 0.245, "perpendicular to c": 0.259}}}, "ground_state": {"method": "r²SCAN", "program": "dft", "energy_above_hull_meV_per_atom": 0, "magnetic_order": "antiferromagnetic"}, "notes_on_the_results": {"notes": ["The zone's boundary is listed only where a wave doubles the cell. The softest mode there has 70% of its kinetic energy on K and 28% on Mn. K moves furthest.", "The forces are those of its calculated antiferromagnetic order at 0 K.", "The remaining notes are on the crystal's structure and ground state.", "Without a U, the gap in r²SCAN of a compound with moments on an open d shell can be several times too narrow."]}, "run_times": {"this_property": ["r²SCAN single point (18 atoms, 4×4×4 k-mesh, spin-polarised): 31 s on 4 vCPUs (AMD EPYC).", "r²SCAN single point, 41 runs (spin-polarised): from 14 s (18 atoms, 4×4×4 k-mesh) to 55 s (36 atoms, 32 k-points) on 16 vCPUs (AMD EPYC), summing to 19 min.", "PBEsol+U single point, 2 runs (18 atoms, spin-polarised): 14 s (3×3×3 k-mesh) and 20 s (5×5×5 k-mesh) on 4 vCPUs (AMD EPYC).", "PBEsol+U relaxation (18 atoms, 3×3×3 k-mesh, spin-polarised, 6 steps): 18 s on 4 vCPUs (AMD EPYC).", "PBEsol+U single point with band energies (18 atoms, 5×5×5 k-mesh, bands at 42 k-points, spin-polarised): 15 s on 16 vCPUs (AMD EPYC).", "PBEsol+U single point with band energies (18 atoms, 5×5×5 k-mesh, bands at 11 k-points, spin-polarised): 21 s on 4 vCPUs (AMD EPYC).", "PBEsol+U DFPT permittivity and Born charges with their ground state (18 atoms, 3×3×3 k-mesh, further k-points of its own for the field's response, spin-polarised): 18 s on 16 vCPUs (AMD EPYC).", "phonopy, phonon spectrum and thermal properties from given force constants (18 atoms): 5 s on 4 vCPUs (AMD EPYC).", "phonopy, phonon density of states from given force constants (18 atoms): 3 s on 4 vCPUs (AMD EPYC).", "phonopy, phonon dispersion from given force constants (18 atoms): 2 s on 4 vCPUs (AMD EPYC).", "Together these used 5.4 vCPU-hours."]}}